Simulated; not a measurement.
{"formula": "Mg2RhIrO6", "space_group": "R3", "property": "band gap", "method": {"name": "HSE06, without phonons or spin–orbit coupling", "program": "dft", "known_error": "In our one test on a magnet of a 4d or 5d metal HSE06's gap was about 2 eV wider than the measured one, and in 44 magnetic insulators of 3d metals it missed by 0.7 eV on average."}, "notes": ["The least direct gap is taken within one spin.", "HSE06's band edges were sought on its k-mesh, at points where the ground state's bands lie at or near their edges, and where its own levels pointed to a narrower gap. So a place that symmetry doesn't fix is usually taken from those bands, and is only rough.", "HSE06 with spin–orbit coupling isn't set up here for magnets.", "Spin–orbit coupling, which is left out, may change this gap.", "An atomic sphere holds only a third to three quarters of a 4d or 5d ion's spin.", "Coordinates of k are in the reciprocal axes of the conventional cell.", "The remaining notes are on the crystal's structure and ground state.", "Without a U, r²SCAN can turn an insulating oxide or halide with moments into a metal.", "The magnetic orders were compared without spin–orbit coupling, which is strong on Ir, and can change which is lowest.", "r²SCAN can give a metal moments that are too large, or that the real one lacks, and can choose the wrong order."], "caution": "Some of these results are doubtful; see the notes after them.", "values": {"band_gap_eV": 0.29, "gap_type": "indirect", "valence_top_at": "zone-boundary point k = (0, 0.5, 1)", "conduction_bottom_at": "near k = (0.09, 0.15, 0.36)", "least_direct_gap_eV": 0.56, "least_direct_gap_at": "near k = (0.12, 0.2, 0.41)", "band_gap_with_spin_orbit_eV": null, "sizes_of_the_largest_moments_within_atomic_spheres_μB": {"Ir": 0.86, "O": 0.13, "Rh": 0.11}}, "structure": {"cell": {"a": 5.107, "c": 13.732}, "sites": [["Mg", "3a", 0, 0, 0], ["Mg", "3a", 0, 0, 0.4987], ["Rh", "3a", 0, 0, 0.2007], ["Ir", "3a", 0, 0, 0.7003], ["O", "9b", 0.0314, 0.3464, 0.7744], ["O", "9b", 0.0361, 0.679, 0.2759]], "relaxed_in": "r²SCAN", "starting_structure": "a calculated one from the Alexandria database"}, "ground_state": {"method": "r²SCAN", "program": "dft", "energy_above_hull_meV_per_atom": 90, "band_gap_eV": 0.0, "band_gap_with_spin_orbit_eV": 0.0, "magnetic_order": "ferromagnetic"}, "notes_on_the_results": {"notes": ["Both edges belong to the minority spin.", "HSE06's state is the lower of two that were found with the d or f orbitals filled differently, by 11 meV per atom.", "HSE06 can hold up moments and open a false gap in a compound of a 4d or 5d metal that is really a metal, as many ruthenates and molybdates are.", "The remaining notes are on the crystal's structure and ground state.", "The Rh and Ir ions lie on a symmetry axis and, by a rough count from the net moment, may have their d level partly filled, and no run started from a Jahn–Teller distortion that alternates from ion to ion. So r²SCAN could have missed a gap that needs such a distortion, or an order of the orbitals or charges.", "Spin–orbit coupling takes the ground state's density of states at the Fermi level from 0.29 to 0.16 per eV per atom."]}, "run_times": {"this_property": ["HSE06 single point with band energies (10 atoms, 196 k-points, bands at 11 k-points, spin-polarised): 6.2 min on 16 vCPUs (AMD EPYC).", "PBEsol+U single point, 3 runs (10 atoms, 3×3×3 k-mesh, spin-polarised): 6 to 41 s each on 4 vCPUs (AMD EPYC), summing to 54 s.", "PBEsol+U search for the lowest filling of the orbitals (10 atoms, 3×3×3 k-mesh, spin-polarised, light settings): 94 s on 4 vCPUs (AMD EPYC).", "PBEsol+U single point, 2 runs (10 atoms, 3×3×3 k-mesh, spin-polarised): 10 to 17 s each on 4 vCPUs (AMD EPYC).", "HSE06 single point with band energies, 4 runs (10 atoms, 196 k-points, spin-polarised): from 2.0 min (bands at 1 k-point) to 2.5 min (bands at 11 k-points) on 16 vCPUs (AMD EPYC), summing to 9.4 min.", "Together these used 4.3 vCPU-hours."]}}